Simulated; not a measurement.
{"formula": "BiSnSbO6", "space_group": "P-31c", "property": "point defect", "of": {"defect": "N on O's site"}, "method": {"name": "r²SCAN supercell at one k-point, searched from several starting structures in PBEsol, corrected for its size, and set against HSE06's band edges", "program": "VASP 6.6.1, with our DFT code for the band edges and the permittivity, and pydefect 0.10.1 for the correction", "known_error": "Twenty-four acceptors' levels were 0.26 eV from measured ones on average, and mostly too deep; formation energies were 0.5 eV off for Schottky and Frenkel pairs, nearly all in halides, and a like calculation of neutral oxygen vacancies was 0.8 eV off."}, "notes": ["Charges from +3 to −1 were calculated, in a supercell of 72 atoms whose images lie 9.9 Å apart. There, at one mean-value k-point, away from Γ, VASP relaxed 17 defect structures with PBEsol, and then, with r²SCAN, the best at each charge that the defect held. A relaxation stops, often at its first step in the second functional, once it is predicted to gain under 4 meV more in the first or 8 meV in the second, and that gain is counted. One that runs out of steps may have up to 50 meV left. The size correction (after Kumagai and Oba) uses a static permittivity of 23 to 24 by axis.", "N₂ and O₂ are taken as no richer than at 1000 K and 1 bar, and all else is at 0 K.", "The remaining notes are on the crystal's structure and ground state.", "With spin–orbit coupling a gap in r²SCAN is usually too narrow, so it needn't be nearer the real one than the gap without."], "caution": "Some of these results are doubtful; see the notes after them.", "values": {"host_band_gap_eV": 3.44, "stable_charges": [3, 0, -1], "transition_levels": [{"charges": "+3/0", "above_valence_band_eV": 0.08, "below_conduction_band_eV": 3.36}, {"charges": "0/-1", "above_valence_band_eV": 1.2, "below_conduction_band_eV": 2.24}], "formation_energy_with_fermi_level_at_valence_band_top_eV": {"+3": 3.08, "+2": 3.51, "0": 3.32, "-1": 4.52}, "formation_energy_with_fermi_level_in_mid_gap_eV": 2.8, "growth_for_these_energies": {"favours_the_defect": "most", "chemical_potentials_from_elements_at_0_K_eV": {"N": -1.03, "O": -2.2}, "in_equilibrium_with": ["the phases into which the crystal would decompose, in its place", "N₂ gas at 1000 K and 1 bar", "solid SnO₂ from the Materials Project", "solid BiSbO₄ from the Materials Project", "solid Sb₂O₃ from the Materials Project", "solid Bi₂Sn₂O₇ from OQMD"]}, "unpaired_electrons": {"+3": 0, "0": 1, "-1": 0}, "capture_of_a_carrier": {"charge_before": 0, "captures": "electron", "zero_phonon_line_eV": 2.24, "relaxation_energy_eV": 1.03, "mean_phonon_energy_meV": 46, "huang_rhys_factor": 22.6, "classical_barrier_to_nonradiative_capture_eV": 0.35, "emission_peak_if_radiative_eV": 1.21, "emission_width_at_300_K_eV": 0.61}}, "structure": {"cell": {"a": 5.359, "c": 9.925}, "sites": [["Bi", "2b", 0, 0, 0], ["Sn", "2c", "1/3", "2/3", 0.25], ["Sb", "2d", "2/3", "1/3", 0.25], ["O", "12i", 0.0104, 0.3699, 0.6395]], "relaxed_in": "r²SCAN", "starting_structure": "a calculated one from the Alexandria database"}, "ground_state": {"method": "r²SCAN", "program": "our DFT code", "energy_above_hull_meV_per_atom": 29, "magnetic_order": "none"}, "notes_on_the_results": {"notes": ["Aligned by the mean electrostatic potential, HSE06's valence-band top lies 0.48 eV below r²SCAN's, and its conduction-band bottom 0.21 eV above r²SCAN's, whose gap is 2.75 eV with the supercell's settings. These values leave out spin–orbit coupling, which narrows the ground state's gap by 0.38 eV. Unless it is said below, a deep level stays put while those edges move, so its depth changes by that edge's shift.", "The level (+3/0) takes more than one electron at once (negative U), and there the charge +2 lies 0.35 eV higher and +1 lies 0.27 eV higher.", "At a charge of −1, it has 1 Sb at 1.99 Å, 1 Sn at 2.05 Å and 1 Bi at 2.21 Å, where O had 1 Sb at 1.99 Å, 1 Sn at 2.07 Å and 1 Bi at 2.40 Å. At a charge of 0, with one unpaired electron and 78% of the atoms' spin on one N, it has 1 Sb at 2.06 Å, 1 Sn at 2.12 Å and 1 Bi at 2.39 Å, where O had 1 Sb at 1.99 Å, 1 Sn at 2.07 Å and 1 Bi at 2.40 Å. At a charge of +3, it has 1 O at 1.21 Å, 1 Sb at 2.12 Å and 1 Sn at 2.14 Å, where O had 1 Sb at 1.99 Å, 1 Sn at 2.07 Å and 1 Bi at 2.40 Å (of which 1 Bi is now 4.55 Å away), and lies 2.2 Å off the site, and one O atom has moved 0.9 Å away from the defect's site.", "These energies put the crystal 29 meV per atom above its competing phases of other formulas, which is within the functional's error, so it is taken as level with them, which narrows the chemical potentials' range or fixes them.", "At a charge of 0 the defect can capture an electron from the conduction-band bottom, which frees 2.24 eV. The atoms then move, by 3.6 amu^½ Å in mass-weighted distance, and give 1.03 eV to phonons, so the emission peaks at 1.21 eV. Of that relaxation, 0.33 eV is the correction for the cell's size, mostly for the ions' polarisation beyond it. The motion and its forces are only those within the cell. By the forces that set off that motion, the phonons' mean energy is 46 meV, and so the Huang–Rhys factor is 23. That makes the band 0.51 eV wide at half its height in the cold, and 0.61 eV at 300 K. The two states' parabolas cross 0.35 eV up, which is the classical barrier to capture without light. Any error in HSE06's gap passes into these energies. Stiff modes rule the phonons' mean energy, so the Huang–Rhys factor is a lower bound. In our tests in GaN, this method's emission peaks were 0.15 to 0.9 eV too low.", "That near the valence-band top, and at so high a charge, (+3/0) may not lie in the gap at all, given the error of the correction for the cell's size.", "These numbers aren't settled, and are only for information. With the Fermi level at the valence-band top, the formation energy came out at 3.50 eV at a charge of +1.", "The level (+3/0) lies inside r²SCAN's own valence band, and would leave the gap if it moved with that edge to HSE06's. At a charge of +3 it has moved so far that it is really an interstitial beside a vacancy. Only the nearest neighbours are listed, so longer bonds may be left out. In such a compound of Bi, HSE06's gap may be too wide as well as too narrow, and the levels' depths err with it. The edges' error also passes into the formation energies of charged states, and of those with a shallow or localised carrier.", "The remaining notes are on the crystal's structure and ground state.", "Without spin–orbit coupling, a wide gap in r²SCAN of an oxide of Bi is typically within about 10% of the measured edge of absorption."]}, "run_times": {"this_property": ["Our DFT code, r²SCAN single point (18 atoms, 48 k-points): 13 s on 4 vCPUs (AMD EPYC).", "Our DFT code, HSE06 single point (18 atoms, 48 k-points): 42 s on 16 vCPUs (AMD EPYC).", "Our DFT code, r²SCAN single point with band energies (18 atoms, 75 k-points, bands at 4 k-points): 10 s on 4 vCPUs (AMD EPYC).", "Our DFT code, r²SCAN DFPT Γ-point phonons, permittivity and Born charges with their ground state (18 atoms, 48 k-points, further k-points of its own for the field's response): 47 s on 16 vCPUs (AMD EPYC).", "pydefect, finite-size charge corrections, 21 runs: 2 to 3 s each on 4 vCPUs, summing to 44 s.", "Its runs, timed or not, include those on the perfect crystal, and any on an element, but not those behind its hull of competing phases."]}}